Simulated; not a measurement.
{"formula": "Ca2GeSi", "space_group": "P2_1/m", "property": "electric field gradients and quadrupole couplings", "method": {"name": "r²SCAN", "program": "dft", "known_error": "In our tests on 74 crystals, 83 quadrupole couplings of various elements lay typically 10% from the measured ones, and within 25% four times in five, though small ones can be far off."}, "notes": ["The gradients are for atoms at rest. Vzz is the tensor's principal value of largest size. A coupling is the size of eQVzz/h, for the isotope's tabulated quadrupole moment Q (Stone, IAEA, INDC(NDS)-0833, 2021). A site's number counts its element's sites in the structure's order."], "caution": "Some of these results are doubtful; see the notes after them.", "structure": {"cell": {"a": 5.83, "b": 3.951, "c": 8.688, "beta": 105.19}, "sites": [["Ca", "2e", 0.2041, 0.25, 0.4304], ["Ca", "2e", 0.7082, 0.25, 0.9324], ["Ge", "2e", 0.6399, 0.25, 0.2864], ["Si", "2e", 0.143, 0.25, 0.7853]], "relaxed_in": "r²SCAN", "starting_structure": "a calculated one from the Alexandria database"}, "values": {"sites": {"Ca1": {"Vzz_1e21_V_per_m2": -0.89, "asymmetry": 0.04, "Vzz_axis": "along b", "isotope": "43Ca", "quadrupole_coupling_size_MHz": 0.879, "highest_NQR_line_MHz": 0.188}, "Ca2": {"Vzz_1e21_V_per_m2": -0.82, "asymmetry": 0.24, "Vzz_axis": "along b", "isotope": "43Ca", "quadrupole_coupling_size_MHz": 0.813, "highest_NQR_line_MHz": 0.173}, "Ge": {"Vzz_1e21_V_per_m2": -9.41, "asymmetry": 0.73, "isotope": "73Ge", "quadrupole_coupling_size_MHz": 44.6, "highest_NQR_line_MHz": 7.1}, "Si": {"Vzz_1e21_V_per_m2": -3.98, "asymmetry": 0.77}}}, "ground_state": {"method": "r²SCAN", "program": "dft", "energy_above_hull_meV_per_atom": 6, "magnetic_order": "none"}, "notes_on_the_results": {"notes": ["At Ge and Si, a coarser mesh of k-points may change the gradient by up to a quarter, or by 0.04 × 10²¹ V/m² where it is small."]}, "run_times": {"this_property": ["r²SCAN single point with electric field gradients, 2 runs (8 atoms): 12 s (968 k-points) and 21 s (1,960 k-points) on 16 vCPUs (AMD EPYC)."]}}